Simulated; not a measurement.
{"formula": "Ba2ScMoO6", "space_group": "I4/mmm", "property": "magnetic ordering temperature, exchange couplings and magnons", "method": {"name": "r²SCAN+U (U = 2.7 eV on Mo) fit to collinear orders' energies, with a classical Monte Carlo", "program": "The DFT code and UppASD 6.0.2", "known_error": "On oxides and fluorides with a U it was mostly too low, and came within a quarter of the measured ordering temperature for 7 of 9 in our first test but only 1 of 11 in a second, where it gave 0.1 to 2 times the measured one, and it was far too high for a ferromagnetic iodide."}, "notes": ["The couplings are from the energies of collinear orders, with the relaxed crystal held. 14 runs were made, in cells of up to 40 atoms. The k-meshes have 32 to 72 points.", "The Curie–Weiss temperature is much rougher than an ordering temperature, and can have the wrong sign where couplings compete.", "A coupling's neighbours are the number of such pairs that an atom of its first site has, on average.", "With the same couplings, quantum spins S would have mean-field and Curie–Weiss temperatures (S + 1)/S times as large as these classical ones.", "With a U the couplings and magnons may still be too strong. Classical spins order too low, which can hide that in the temperature.", "The remaining notes are on the crystal's structure and ground state.", "The gap in r²SCAN+U may be too narrow, but a U on Mo or W can also open a gap in a crystal that is really a metal.", "r²SCAN+U can choose the wrong magnetic order, or give one to a crystal that really has none.", "A U can give moments to a compound with one d electron that really has none, as it does the metal SrVO₃, and VO₂, whose ions really pair."], "caution": "Some of these results are doubtful; see the notes after them.", "values": {"neel_temperature_K": 38, "mean_field_temperature_K": 94, "curie_weiss_temperature_K": -97, "model_keeps_the_order": true, "magnon_bandwidth_meV": 49, "fastest_magnon_speed_km_per_s": 31, "mean_spins_with_what_they_induce_μB": {"Mo": 1.0}, "chief_couplings": [{"pair": "Mo–Mo", "distance_Å": 5.78, "neighbours": 8, "spins": "half opposed", "J_meV": 0.04}, {"pair": "Mo–Mo", "distance_Å": 5.83, "neighbours": 4, "spins": "opposed", "J_meV": -6.22}, {"pair": "Mo–Mo", "distance_Å": 8.25, "neighbours": 4, "spins": "parallel", "J_meV": -0.12}]}, "structure": {"cell": {"a": 5.835, "c": 8.094}, "sites": [["Ba", "4d", 0, 0.5, 0.25], ["Sc", "2a", 0, 0, 0], ["Mo", "2b", 0, 0, 0.5], ["O", "4e", 0, 0, 0.264], ["O", "8h", 0.2548, 0.2548, 0]], "relaxed_in": "r²SCAN+U (U = 2.7 eV on Mo)", "starting_structure": "a calculated one from the Alexandria database"}, "ground_state": {"method": "r²SCAN+U", "program": "dft", "energy_above_hull_meV_per_atom": 0, "magnetic_order": "antiferromagnetic"}, "notes_on_the_results": {"notes": ["They are fitted to E = −Σ J e·e over pairs of unit vectors, so a positive J favours parallel spins. There are 4 couplings, out to 8.3 Å, which take in those of longer bonds. Of the couplings, 1 is too small to tell from none, and taken as none. The fit misses the energies by 0.10 meV per spin, where those energies span 25 meV per spin.", "All of one atom's couplings add up to: Mo +24.4 meV. In such a sum each counts as positive where it favours this order. In the model, parallel spins lie 25 meV per spin above this order, with the structure held.", "In the model this order is stable against every small turn, so no spiral, canting or other order lies lower.", "In one direction its order has next to no stiffness, since its layers or chains are hardly coupled or since couplings cancel, and a lone layer or chain of such spins never quite orders. So the Monte Carlo's figure is only an estimate: the temperature at which the order spreads across the finite sample that was simulated, or across one of its layers. Whether and where the real crystal orders would depend on its anisotropy and on quantum fluctuations, which are left out.", "The magnons are from linear spin-wave theory without anisotropy. The long waves' speed in the slowest direction couldn't be settled."]}, "run_times": {"this_property": ["r²SCAN+U single point, 4 runs (20 atoms, spin-polarised): from 26 s to 33 s (both of those: 64 k-points) on 4 vCPUs (AMD EPYC), summing to 1.9 min.", "r²SCAN+U single point, 10 runs (spin-polarised): from 10 s (20 atoms, 64 k-points) to 34 s (40 atoms, 32 k-points) on 16 vCPUs (AMD EPYC), summing to 3.1 min.", "UppASD, classical Heisenberg Monte Carlo temperature scan with the model's ground state and spin waves (2 spins and 16 couplings per cell, supercells of some thousands of spins): 78 s on 16 vCPUs (AMD EPYC).", "Together these used 78 vCPU-minutes."]}}